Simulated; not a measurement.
{"formula": "RbRh5S8", "space_group": "C2/m", "property": "Bader charges", "method": {"name": "r²SCAN, with Bader's analysis of the density", "program": "our DFT code", "known_error": "In our tests on over 100 crystals, our DFT code's and VASP's mean charges of an element differed by 0.01 e in the median, and by about 0.3 e at most, in perchlorates, where our DFT code's match a calculation with all the electrons."}, "notes": ["Sites are numbered by element in the order of the structure's list, and are given only where an element's atoms differ by 0.05 e or more.", "A Bader charge is not an oxidation state: in a salt it's usually smaller, and in an alloy it also counts how the atoms share the space.", "Our own script averages the atoms' charges, and gives any maximum of the density on a bond between two like atoms of a non-metal or metalloid to those atoms."], "structure": {"cell": {"a": 18.148, "b": 3.513, "c": 8.642, "beta": 106.42}, "sites": [["Rb", "2a", 0, 0, 0], ["Rh", "2d", 0, 0.5, 0.5], ["Rh", "4i", 0.1589, 0, 0.4688], ["Rh", "4i", 0.2023, 0, 0.8281], ["S", "4i", 0.0785, 0, 0.6334], ["S", "4i", 0.2622, 0, 0.3457], ["S", "4i", 0.3242, 0, 0.017], ["S", "4i", 0.4149, 0, 0.669]], "relaxed_in": "r²SCAN", "starting_structure": "a calculated one from the Alexandria database"}, "values": {"mean_charges_e": {"Rb": 0.84, "Rh": 0.61, "S": -0.49}, "charges_of_unlike_sites_e": {"S1": -0.44, "S2": -0.57, "S3": -0.42, "S4": -0.5}, "mean_basin_volumes_Å3": {"Rb": 26.8, "Rh": 14.1, "S": 20.9}}, "ground_state": {"method": "r²SCAN", "program": "our DFT code", "energy_above_hull_meV_per_atom": 0, "magnetic_order": "none"}, "notes_on_the_results": {"notes": ["The remaining notes are on the crystal's structure and ground state.", "At its size, the gap in r²SCAN is typically 20 to 40% too narrow, by our tests, and can be under half the real one."]}, "run_times": {"this_property": ["Our DFT code, r²SCAN single point with Bader charges (14 atoms, 192 k-points): 22 s on 16 vCPUs (Intel Xeon)."]}}